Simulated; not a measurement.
{"formula": "Y2AgSi3", "space_group": "Fmmm", "property": "Bader charges", "method": {"name": "r²SCAN, with Bader's analysis of the density", "program": "our DFT code", "known_error": "In our tests on over 100 crystals, our DFT code's and VASP's mean charges of an element differed by 0.01 e in the median, and by about 0.3 e at most, in perchlorates, where our DFT code's match a calculation with all the electrons."}, "notes": ["A Bader charge is not an oxidation state: in a salt it's usually smaller, and in an alloy it also counts how the atoms share the space.", "Our own script averages the atoms' charges, and gives any maximum of the density on a bond between two like atoms of a non-metal or metalloid to those atoms.", "Electrons between the atoms, as in an electride, count as an atom's unless the density has a maximum there."], "structure": {"cell": {"a": 8.174, "b": 8.214, "c": 14.197}, "sites": [["Y", "8f", 0.25, 0.25, 0.25], ["Y", "8g", 0.2423, 0, 0], ["Ag", "8i", 0, 0, 0.3341], ["Si", "8i", 0, 0, 0.1639], ["Si", "16m", 0, 0.2466, 0.0819]], "relaxed_in": "r²SCAN", "starting_structure": "a calculated one from the Open Quantum Materials Database"}, "values": {"mean_charges_e": {"Y": 1.66, "Ag": -1.07, "Si": -0.75}, "mean_basin_volumes_Å3": {"Y": 16.0, "Ag": 23.1, "Si": 21.4}}, "ground_state": {"method": "r²SCAN", "program": "our DFT code", "energy_above_hull_meV_per_atom": 0, "magnetic_order": "none"}, "run_times": {"this_property": ["Our DFT code, r²SCAN single point with Bader charges (12 atoms, 400 k-points): 12 s on 16 vCPUs (AMD EPYC)."]}}